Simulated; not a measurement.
{"formula": "Ag3Au2Zn8", "space_group": "R-3m", "property": "relaxed structure and formation energy", "method": {"name": "r²SCAN", "program": "dft", "known_error": "On alloys and other crystals with few anions or none in our tests, it missed measured formation enthalpies by 0.05 eV per atom and volumes by 1.5% on average. Its competing phases and elements may have used any of our builds. Put on one zero, their energies agreed within 0.13 meV per atom in nine of ten, but about one magnetic run in fifty ended in another state."}, "notes": ["A learned potential took the relaxation's first steps, and DFT finished it. No distortion of lower symmetry was looked for, except any that an order of spins or orbitals brings, so the crystal may be unstable against one.", "The values with spin–orbit coupling rest on a further run, with no atom moved. All the others leave it out.", "The hull is built from a list of measured and predicted phases of these elements, in the same method. Most of those were relaxed by a learned potential and then loosely by DFT, which in a few left the potential's cell as it was.", "In our tests the cohesive energies of 22 transition metals missed by 0.4 eV per atom on average, and a compound carries its elements' errors in proportion.", "The states at the Fermi level are averaged over about 0.1 eV.", "A label such as Ag1 counts that element's sites, in the structure's order.", "The formation energy is relative to fcc Ag, fcc Au and hcp Zn.", "Our list of phases has no other structure of this formula, so none was compared."], "values": {"formation_energy_eV_per_atom": -0.038, "energy_above_hull_meV_per_atom": 89, "cohesive_energy_eV_per_atom": 2.13, "band_gap_eV": 0.0, "states_at_fermi_level_per_eV_per_atom": 0.25, "unenhanced_sommerfeld_coefficient_mJ_per_K2_per_mol_of_atoms": 0.58, "density_g_per_cm3": 9.9, "volume_Å3_per_atom": 16.0, "magnetic_order": "none", "formation_energy_with_spin_orbit_eV_per_atom": -0.04, "band_gap_with_spin_orbit_eV": 0.0, "states_at_fermi_level_with_spin_orbit_per_eV_per_atom": 0.25, "dimensions_of_bonding": 3, "is_polar": false, "nearest_neighbours_Å": {"Au–Zn": 2.48, "Zn–Zn": 2.48, "Ag–Zn": 2.64, "Ag–Au": 2.99}, "neighbours": {"Ag1": "6 Au at 2.99 Å and 12 Zn (6 at 3.33 and 6 at 3.34 Å)", "Ag2": "10 Zn (1 at 2.64, 3 at 2.71 and 6 at 2.83 Å) and 3 Ag at 3.04 Å", "Au": "7 Zn (1 at 2.48, 3 at 2.65 and 3 at 3.02 Å) and 3 Ag at 2.99 Å", "Zn1": "4 Au (1 at 2.48 and 3 at 3.02 Å), 4 Ag (1 at 2.64 and 3 at 3.34 Å) and 6 Zn at 2.82 Å", "Zn2": "6 Zn (2 at 2.48, 2 at 2.51 and 2 at 2.82 Å), 1 Au at 2.65 Å and 4 Ag (1 at 2.71, 2 at 2.83 and 1 at 3.33 Å)"}, "shortest_distances_of_other_pairs_Å": {"Au–Au": 3.28}, "lowest_mixture_of_other_formulas": [{"formula": "AuZn3", "space_group": "Pm-3n", "share_of_atoms": 0.615, "formation_energy_eV_per_atom": -0.18, "structure_is_from": "the Materials Project"}, {"formula": "Ag2Zn", "space_group": "P-62m", "share_of_atoms": 0.26, "formation_energy_eV_per_atom": -0.038, "structure_is_from": "Alexandria"}, {"formula": "Ag6Zn7", "space_group": "R-3m", "share_of_atoms": 0.125, "formation_energy_eV_per_atom": -0.052, "structure_is_from": "Alexandria"}], "energy_above_that_mixture_meV_per_atom": 89}, "structure": {"cell": {"a": 4.991, "c": 28.927}, "sites": [["Ag", "3a", 0, 0, 0], ["Ag", "6c", 0, 0, 0.1835], ["Au", "6c", 0, 0, 0.3605], ["Zn", "6c", 0, 0, 0.2747], ["Zn", "18h", 0.1656, 0.8344, 0.1038]], "relaxed_in": "r²SCAN", "before_relaxation": {"source": "a calculated one from the Alexandria database", "space_group": "R-3m", "cell": {"a": 5.04, "c": 29.623}, "sites": [["Ag", "3a", 0, 0, 0], ["Ag", "6c", 0, 0, 0.1835], ["Au", "6c", 0, 0, 0.3606], ["Zn", "6c", 0, 0, 0.2753], ["Zn", "18h", 0.1656, 0.8344, 0.1036]]}}, "notes_on_the_results": {"notes": ["No lower state came from starting with parallel spins."]}, "run_times": {"relaxation_and_ground_state": ["The learned potential PET-MAD, first guess at the structure, which DFT may not use (13 atoms): 10 s on 4 vCPUs (AMD EPYC).", "r²SCAN single point, 5 runs (13 atoms): from 15 s (49 k-points, spin-polarised) to 35 s (196 k-points, spin-polarised, light settings) on 4 vCPUs (Intel Xeon), summing to 2.1 min.", "r²SCAN relaxation (13 atoms, 242 k-points, 6 steps): 15 s on 16 vCPUs (Intel Xeon).", "r²SCAN single point with band energies (13 atoms, 256 k-points, bands at 150 k-points): 27 s on 16 vCPUs (Intel Xeon).", "r²SCAN single point with density of states (13 atoms, 100 k-points, 800-point k-mesh for the density of states): 12 s on 16 vCPUs (Intel Xeon).", "r²SCAN+SOC single point with density of states (13 atoms, 100 k-points, 800-point k-mesh for the density of states): 91 s on 16 vCPUs (Intel Xeon).", "Together these used 48 vCPU-minutes."]}}